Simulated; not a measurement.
{"material": "amorphous SiO₂/largely crystalline HfO₂ with an oxide layer of 50% Li and 50% P", "family": "dipole layers between amorphous silica and largely crystalline hafnia", "design": {"dopant": "Li", "codopant": "P", "share": 50}, "added_cations_1e14_per_cm2": {"Li": 3.63, "P": 3.63}, "method": "Learned potentials made this structure. NEP89 quenched the two films, and PET-MAD relaxed them, and then, with every mass set to 25 u, melted the middle of the stack at 5000 K, held it at 3200 K for 4.5 ps, cooled it to 1400 K in 9 ps and then to 100 K, and relaxed it. r²SCAN at 500 eV (PAW, Γ point, dipole correction) then relaxed it for up to 12 steps, towards 0.12 eV/Å. Atoms tagged 0 stayed where the potentials put them, and those tagged 2 moved as one body. The undoped stacks' and crystalline oxides' values were calculated beforehand in the DFT code, with the same PAW files. A threshold shift is the vacuum step of a blank, which is the same stack with a layer of HfO₂, less this stack's. In trials with P alone, no chain of bonds joined the silica to the hafnia in 3 of 16 cells. The shift of such a cell is that of two separate faces with the oxide between them, and not of a bonded gate stack.", "check_against_measurements": "This method missed its check: for six elements, differences between mean shifts were 0.32 V off, where 0.25 was allowed and predicting no change gives 0.44. That supports a large change's direction, and not its size. The other quantities are unchecked. No measured shift was compared for Li. No measured shift was compared for P.", "limits": "There is no silicon channel, gate metal or fixed charge, and the layer was put at the interface by hand. The potentials have no explicit long-range electrostatics. PET-MAD's energies favour large dipoles more than r²SCAN's do, so it probably exaggerates differences between layers. The slab's free faces can set its gap. The melt's height is fixed by an assumed volume for each oxide, which the added thickness mostly repeats.", "note": "This is one small glass. Its step scatters from glass to glass by 0.6 to 1.2 V, depending on the layer, so only the mean of many is a prediction. A state's shares are as the DFT code divides it among the atoms, and another division would give other shares.", "zero_of_the_shifts": "The blank only adds HfO₂ to HfO₂, which should shift nothing, yet its vacuum step lies 0.26 ± 0.05 V from that of the stack with no layer, for an unknown cause. So the zero of these shifts is unsure by about that much, and those from the blank were mostly more negative than the measured ones.", "threshold_shift_of_all_cells_V": {"mean": -0.717, "standard_error": 0.1, "cells": 127, "mean_from_the_stack_with_no_layer": -0.445}, "r2SCAN": {"vacuum_step_hafnia_less_silica_eV": -0.225, "slab_gap_eV": 4.006, "highest_filled_state_shares": {"O": 0.95, "Si": 0.0, "Hf": 0.05, "Li": 0.01, "P": 0.0}, "lowest_empty_state_shares": {"O": 0.61, "Si": 0.38, "Hf": 0.01, "Li": 0.0, "P": 0.0}, "threshold_shift_V": -0.741, "largest_force_left_eV_per_angstrom": 0.118, "dopants": {"Li": {"effective_coordination_number": 3.59, "oxygen_bond_angstrom": 2.002, "share_of_its_oxygens_on_Si": 0.29, "share_of_its_oxygens_on_Hf": 0.71}, "P": {"effective_coordination_number": 3.91, "oxygen_bond_angstrom": 1.538, "share_of_its_oxygens_on_Si": 0.19, "share_of_its_oxygens_on_Hf": 0.69}}, "Si_O_Si_bridges": 44, "oxygens_on_one_Si": 8, "O_O_bonds": 0}, "HSE06_on_that_structure": {"vacuum_step_hafnia_less_silica_eV": -0.287, "slab_gap_eV": 4.947}, "structure_from_the_learned_potentials": {"cell_angstrom": [10.5, 10.5, 29.0], "elements": "O Si Si Si O O O Si O O O O O O O Si O O Si Si O O Si O O Si O O Si O Si O Si O Si O O O Si O O O O O Si Si O O O Si O O O O Si O O Si O O O O O Si O Si O Si Si Si O O O O Hf O O O Hf Hf O Hf O Hf Hf O O Hf O O O O Hf O O O O Hf Hf O O O Hf O O Hf O O O O Hf O Hf Hf O O Hf Hf Hf O O O O O O O O O Hf O O Hf Hf Hf Hf O O O O Hf O O O O O O O Li O O Li P O P Li O O P Li O O P O O", "tags": "00010101100101010011101101110001011110000001000010010101011110101100010112121211111222221212111212222222112122211212121121221211112122121122211111111111111111111111", "positions_angstrom": [[7.743, 0.365, 5.622], [9.655, 6.299, 8.241], [7.18, 1.645, 6.497], [9.081, 5.784, 11.17], [1.966, 5.513, 5.824], [2.421, 3.286, 9.736], [10.245, 7.582, 7.456], [2.184, 9.456, 10.388], [2.215, 0.553, 10.821], [6.762, 8.245, 5.427], [7.498, 1.3, 8.075], [0.895, 8.731, 11.138], [8.402, 5.485, 7.59], [0.926, 7.744, 15.56], [0.429, 5.288, 8.162], [10.067, 9.016, 12.04], [3.124, 0.401, 6.848], [3.268, 7.054, 7.586], [10.448, 6.379, 15.814], [3.503, 5.465, 13.199], [7.76, 5.73, 12.124], [9.973, 4.476, 5.87], [7.119, 8.559, 12.404], [6.73, 7.778, 13.755], [5.882, 6.712, 7.415], [0.533, 4.919, 13.213], [9.222, 4.259, 10.621], [7.414, 10.381, 10.156], [1.796, 0.036, 7.718], [5.55, 1.588, 6.298], [4.544, 6.226, 8.173], [3.51, 8.718, 10.931], [3.195, 3.532, 8.265], [9.252, 6.647, 9.787], [9.584, 3.0, 11.551], [8.238, 2.081, 11.683], [10.31, 6.049, 12.265], [1.057, 1.199, 8.613], [6.973, 10.341, 8.624], [4.412, 6.795, 5.288], [4.245, 4.676, 7.79], [9.366, 8.758, 5.436], [4.045, 2.17, 8.373], [3.264, 2.201, 14.24], [7.913, 9.271, 6.016], [8.308, 4.665, 6.193], [7.144, 5.593, 5.389], [2.264, 9.379, 8.764], [2.918, 5.771, 17.951], [2.872, 6.86, 6.008], [5.365, 10.351, 8.266], [4.651, 6.534, 9.734], [7.734, 9.245, 7.665], [6.045, 8.16, 11.255], [6.051, 6.814, 5.803], [0.31, 2.242, 10.876], [7.751, 3.126, 6.167], [8.071, 0.486, 11.519], [8.672, 8.163, 11.887], [10.388, 10.012, 15.933], [8.979, 6.718, 15.262], [1.903, 3.441, 7.253], [2.074, 4.877, 12.744], [0.908, 4.65, 6.73], [10.196, 3.547, 12.969], [4.589, 7.51, 11.013], [0.64, 10.018, 6.747], [0.274, 8.526, 6.256], [4.538, 0.976, 7.416], [1.583, 1.891, 9.995], [1.712, 7.989, 5.618], [9.622, 0.004, 11.642], [4.203, 1.933, 11.945], [2.198, 5.818, 21.891], [10.231, 2.532, 19.458], [10.171, 2.323, 21.684], [6.124, 5.304, 15.479], [2.198, 9.319, 21.894], [4.596, 1.864, 19.714], [4.395, 5.852, 19.697], [0.984, 2.619, 17.878], [7.431, 5.415, 19.073], [6.417, 9.045, 17.216], [3.664, 9.317, 23.291], [6.328, 0.574, 22.189], [7.444, 2.326, 21.892], [4.916, 5.824, 21.707], [6.328, 7.572, 22.189], [3.684, 3.952, 16.278], [4.959, 0.571, 23.664], [1.093, 4.173, 19.955], [7.774, 4.074, 23.708], [10.477, 5.863, 19.47], [3.723, 3.83, 19.669], [5.568, 5.888, 18.039], [7.441, 9.324, 21.894], [0.217, 6.087, 17.376], [3.664, 2.317, 23.291], [8.921, 2.323, 23.272], [10.213, 7.573, 23.639], [7.773, 0.575, 23.707], [10.169, 5.822, 21.684], [3.663, 5.818, 23.289], [4.916, 9.323, 21.708], [0.878, 7.593, 20.06], [10.207, 10.363, 18.085], [2.516, 7.567, 23.707], [3.856, 1.987, 17.827], [2.516, 4.068, 23.707], [4.959, 7.569, 23.664], [1.084, 0.568, 22.172], [6.186, 4.278, 20.108], [2.575, 3.675, 18.041], [1.084, 4.068, 22.169], [8.66, 9.398, 18.873], [2.516, 0.567, 23.712], [4.293, 5.88, 16.443], [8.921, 5.822, 23.272], [7.592, 6.013, 14.071], [4.449, 9.569, 18.432], [10.214, 4.069, 23.64], [6.271, 7.449, 20.024], [10.212, 0.572, 23.64], [4.959, 4.071, 23.665], [3.479, 7.553, 19.887], [4.917, 2.324, 21.708], [6.219, 0.591, 19.977], [9.158, 1.499, 18.191], [2.607, 9.297, 19.658], [8.762, 6.824, 19.418], [2.199, 2.316, 21.893], [6.724, 9.252, 19.236], [1.083, 7.569, 22.169], [8.92, 9.322, 23.272], [4.543, 2.06, 15.898], [7.443, 5.823, 21.892], [0.541, 5.256, 14.8], [4.521, 4.189, 13.148], [7.774, 7.572, 23.706], [6.328, 4.073, 22.19], [10.169, 9.322, 21.684], [9.052, 4.237, 19.504], [0.57, 0.557, 19.861], [3.452, 6.243, 14.611], [4.689, 10.493, 16.054], [5.647, 2.231, 14.101], [3.273, 0.617, 20.218], [1.714, 7.442, 17.606], [10.334, 8.924, 13.655], [2.038, 9.699, 14.481], [2.686, 0.841, 12.827], [0.694, 9.202, 14.94], [7.199, 10.178, 12.636], [4.435, 2.603, 13.237], [9.545, 8.408, 20.171], [7.872, 4.707, 17.209], [1.528, 9.288, 18.032], [4.911, 9.299, 16.982], [3.266, 8.229, 14.699], [4.122, 6.577, 12.226], [7.983, 4.02, 14.801], [7.11, 4.127, 16.04], [6.299, 2.933, 16.516], [4.213, 8.058, 16.383]]}, "structure_after_r2SCAN": {"cell_angstrom": [10.5, 10.5, 29.0], "elements": "O Si Si Si O O O Si O O O O O O O Si O O Si Si O O Si O O Si O O Si O Si O Si O Si O O O Si O O O O O Si Si O O O Si O O O O Si O O Si O O O O O Si O Si O Si Si Si O O O O Hf O O O Hf Hf O Hf O Hf Hf O O Hf O O O O Hf O O O O Hf Hf O O O Hf O O Hf O O O O Hf O Hf Hf O O Hf Hf Hf O O O O O O O O O Hf O O Hf Hf Hf Hf O O O O Hf O O O O O O O Li O O Li P O P Li O O P Li O O P O O", "tags": "00010101100101010011101101110001011110000001000010010101011110101100010112121211111222221212111212222222112122211212121121221211112122121122211111111111111111111111", "positions_angstrom": [[7.743, 0.365, 5.622], [9.655, 6.299, 8.241], [7.18, 1.645, 6.497], [9.103, 5.778, 11.142], [1.966, 5.513, 5.824], [2.431, 3.294, 9.735], [10.245, 7.582, 7.456], [2.221, 9.483, 10.384], [2.276, 0.583, 10.804], [6.762, 8.245, 5.427], [7.498, 1.3, 8.075], [0.913, 8.764, 11.08], [8.402, 5.485, 7.59], [1.242, 7.788, 15.367], [0.429, 5.288, 8.162], [10.119, 9.074, 12.019], [3.124, 0.401, 6.848], [3.268, 7.054, 7.586], [10.714, 6.474, 15.707], [3.603, 5.423, 13.132], [7.769, 5.78, 12.054], [9.973, 4.476, 5.87], [7.157, 8.594, 12.428], [6.799, 7.801, 13.778], [5.882, 6.712, 7.415], [0.626, 4.905, 13.156], [9.253, 4.263, 10.592], [7.415, 10.39, 10.152], [1.796, 0.036, 7.718], [5.55, 1.588, 6.298], [4.544, 6.226, 8.173], [3.557, 8.76, 10.916], [3.195, 3.532, 8.265], [9.276, 6.668, 9.781], [9.613, 3.0, 11.522], [8.252, 2.11, 11.673], [10.305, 6.035, 12.276], [1.057, 1.199, 8.613], [6.973, 10.341, 8.624], [4.412, 6.795, 5.288], [4.245, 4.676, 7.79], [9.366, 8.758, 5.436], [4.045, 2.17, 8.373], [3.63, 2.106, 14.161], [7.913, 9.271, 6.016], [8.308, 4.665, 6.193], [7.144, 5.593, 5.389], [2.264, 9.379, 8.764], [3.273, 5.727, 17.854], [2.872, 6.86, 6.008], [5.365, 10.351, 8.266], [4.679, 6.572, 9.722], [7.734, 9.245, 7.665], [6.084, 8.187, 11.276], [6.051, 6.814, 5.803], [0.286, 2.217, 10.798], [7.751, 3.126, 6.167], [8.068, 0.517, 11.51], [8.728, 8.197, 11.965], [10.838, 10.115, 15.802], [9.246, 6.896, 15.204], [1.903, 3.441, 7.253], [2.154, 4.894, 12.648], [0.908, 4.65, 6.73], [10.318, 3.525, 12.897], [4.63, 7.545, 11.008], [0.64, 10.018, 6.747], [0.274, 8.526, 6.256], [4.538, 0.976, 7.416], [1.598, 1.891, 9.988], [1.712, 7.989, 5.618], [9.618, 0.032, 11.597], [4.524, 1.832, 11.854], [2.639, 5.806, 21.751], [10.616, 2.55, 19.34], [10.612, 2.311, 21.544], [6.448, 5.318, 15.366], [2.64, 9.307, 21.754], [5.02, 1.82, 19.586], [4.779, 5.805, 19.583], [1.414, 2.506, 17.774], [7.833, 5.475, 18.966], [6.821, 8.965, 17.049], [4.105, 9.306, 23.151], [6.77, 0.563, 22.05], [7.885, 2.314, 21.752], [5.357, 5.812, 21.567], [6.77, 7.561, 22.05], [4.086, 3.916, 16.176], [5.4, 0.56, 23.524], [1.52, 4.162, 19.785], [8.216, 4.063, 23.568], [10.898, 5.881, 19.344], [4.138, 3.773, 19.556], [5.933, 5.878, 17.918], [7.882, 9.312, 21.755], [0.564, 6.182, 17.246], [4.105, 2.305, 23.152], [9.362, 2.311, 23.132], [10.654, 7.561, 23.499], [8.214, 0.564, 23.567], [10.611, 5.81, 21.544], [4.104, 5.806, 23.149], [5.357, 9.311, 21.568], [1.332, 7.598, 19.915], [10.633, 10.425, 17.945], [2.957, 7.555, 23.568], [4.296, 1.954, 17.695], [2.957, 4.056, 23.567], [5.401, 7.557, 23.525], [1.525, 0.556, 22.032], [6.611, 4.296, 19.969], [2.968, 3.618, 17.948], [1.525, 4.056, 22.03], [9.08, 9.417, 18.692], [2.957, 0.556, 23.572], [4.633, 5.864, 16.351], [9.362, 5.81, 23.132], [7.873, 6.133, 14.009], [4.865, 9.557, 18.265], [10.656, 4.058, 23.5], [6.731, 7.425, 19.87], [10.653, 0.561, 23.5], [5.401, 4.06, 23.526], [3.934, 7.545, 19.743], [5.358, 2.313, 21.569], [6.651, 0.559, 19.836], [9.53, 1.534, 18.091], [3.02, 9.265, 19.511], [9.208, 6.855, 19.306], [2.64, 2.305, 21.754], [7.151, 9.232, 19.075], [1.525, 7.557, 22.03], [9.361, 9.31, 23.132], [4.973, 2.065, 15.781], [7.884, 5.811, 21.753], [0.682, 5.265, 14.728], [4.607, 4.16, 12.929], [8.215, 7.56, 23.566], [6.77, 4.062, 22.05], [10.61, 9.311, 21.544], [9.463, 4.274, 19.356], [0.96, 0.555, 19.733], [3.626, 6.133, 14.575], [5.139, 10.48, 15.896], [5.993, 2.396, 13.934], [3.687, 0.59, 20.081], [2.078, 7.453, 17.457], [10.522, 9.032, 13.589], [2.356, 9.673, 14.204], [3.055, 0.687, 12.847], [1.023, 9.253, 14.774], [7.215, 10.213, 12.64], [4.72, 2.587, 13.107], [10.005, 8.447, 20.002], [8.244, 4.779, 17.075], [1.932, 9.283, 17.889], [5.323, 9.27, 16.817], [3.534, 8.139, 14.574], [4.14, 6.622, 12.209], [8.358, 4.152, 14.666], [7.493, 4.18, 15.912], [6.752, 2.932, 16.352], [4.573, 8.049, 16.22]]}, "run_times": ["melt and quench of 2 cells with the learned potential PET-MAD, 64 runs (164 atoms): 2,331 to 5,961 s each on 4 vCPUs (AMD EPYC, Intel Xeon).", "r²SCAN relaxation, 128 runs (164 atoms): 110 to 1,378 s each on 16 vCPUs (AMD EPYC, Intel Xeon).", "HSE06 single point, 4 runs (164 atoms): 411 to 694 s each on 16 vCPUs (AMD EPYC, Intel Xeon)."]}